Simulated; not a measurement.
{"formula": "AgNi2S3", "space_group": "P-3m1", "property": "band gap", "method": {"name": "HSE06, without phonons or spin–orbit coupling, but for the values that name the coupling", "program": "dft", "known_error": "In our tests on eight compounds of Cr, Fe, Co or Ni without moments, HSE06's gap was always wider than the measured one, by 0.5 to 2.3 eV, about as much as it lay above plain r²SCAN's."}, "notes": ["HSE06's band edges were sought on its k-mesh, at points where the ground state's bands lie at or near their edges, and where its own levels pointed to a narrower gap. So a place that symmetry doesn't fix is usually taken from those bands, and is only rough.", "The change that spin–orbit coupling makes to the gap is from HSE06 made self-consistent with it.", "Coordinates of k are in the reciprocal axes of the conventional cell.", "The remaining notes are on the crystal's structure and ground state.", "r²SCAN puts Cu's and Ag's filled d levels too high, so such a compound's gap is typically 0.6 to 1.1 eV too narrow, and can close."], "values": {"band_gap_eV": 0.28, "gap_type": "indirect", "valence_top_at": "near k = (0.33, 0.33, 0.26)", "conduction_bottom_at": "M", "least_direct_gap_eV": 0.56, "least_direct_gap_at": "M", "band_gap_with_spin_orbit_eV": 0.28, "least_direct_gap_with_spin_orbit_eV": 0.56}, "structure": {"cell": {"a": 6.632, "c": 5.128}, "sites": [["Ag", "2d", "1/3", "2/3", 0.3742], ["Ni", "1a", 0, 0, 0], ["Ni", "3e", 0.5, 0, 0], ["S", "6i", 0.1735, 0.8265, 0.7827]], "relaxed_in": "r²SCAN", "starting_structure": "a calculated one from the Alexandria database"}, "ground_state": {"method": "r²SCAN", "program": "dft", "energy_above_hull_meV_per_atom": 31, "band_gap_eV": 0.0, "magnetic_order": "none"}, "run_times": {"this_property": ["HSE06 single point with band energies, 2 runs (12 atoms, 96 k-points): 43 s (bands at 8 k-points) and 43 s (bands at 7 k-points) on 16 vCPUs (AMD EPYC).", "HSE06 single point (12 atoms, 96 k-points): 20 s on 16 vCPUs (AMD EPYC).", "r²SCAN+SOC single point with band energies (12 atoms, 175 k-points, with a search for the band edges over many further k-points): 12 s on 16 vCPUs (AMD EPYC).", "HSE06+SOC single point with band energies, 2 runs (12 atoms, 96 k-points): 2.6 min (bands at 1 k-point) and 4.6 min (bands at 7 k-points) on 32 vCPUs (AMD EPYC).", "Together these used 4.4 vCPU-hours."]}}